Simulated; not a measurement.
{"formula": "CuGaOS", "space_group": "P2_1/c", "property": "point defect", "of": {"defect": "S on O's site"}, "method": {"name": "HSE06 supercell at one k-point, with the atoms held where r²SCAN left them after a search in PBEsol, and corrected for its size", "program": "VASP 6.6.1, with our DFT code for the band gap and the permittivities, and pydefect 0.10.1 for the correction"}, "notes": ["Charges from +2 to −2 were calculated, in a supercell of 64 atoms whose images lie 10.5 Å apart. There, at one mean-value k-point, away from Γ, VASP relaxed 15 defect structures with PBEsol, and then, with r²SCAN, the best at each charge that the defect held. A relaxation stops, often at its first step in the second functional, once it is predicted to gain under 4 meV more in the first or 8 meV in the second, and that gain is counted. One that runs out of steps may have up to 50 meV left. The size correction (after Kumagai and Oba) uses a static permittivity of 8.4 to 11.0 by axis, from our DFT code's perturbation theory with r²SCAN. That functional gives this crystal a direct gap of only 0.44 eV, so the permittivity is a rough one, from a coarse k-mesh that avoids the points of high symmetry.", "VASP then ran HSE06 on one of the defect's structures and on the perfect cell, with the atoms held. Those are the states that were stable in r²SCAN or might become so, and the hybrid hasn't tested any other charge. The valence-band top is the perfect cell's highest level, moved by r²SCAN's step from its k-point to the true top, and the gap of 1.3 eV is HSE06's by our DFT code.", "An electron that might trap itself beside it wasn't sought. Only the nearest neighbours are listed, so longer bonds may be left out.", "The remaining notes are on the crystal's structure and ground state.", "r²SCAN puts Cu's and Ag's filled d levels too high, so such a compound's gap is typically 0.6 to 1.1 eV too narrow, and can close."], "values": {"host_band_gap_eV": 1.34, "stable_charges": [0], "transition_levels": []}, "structure": {"cell": {"a": 8.685, "b": 5.255, "c": 5.884, "beta": 86.36}, "sites": [["Cu", "4e", 0.0231, 0.2452, 0.4938], ["Ga", "4e", 0.3911, 0.0846, 0.6725], ["O", "4e", 0.468, 0.1907, 0.3785], ["S", "4e", 0.1461, 0.5139, 0.2384]], "relaxed_in": "r²SCAN", "starting_structure": "a calculated one from the Open Quantum Materials Database"}, "ground_state": {"method": "r²SCAN", "program": "our DFT code", "energy_above_hull_meV_per_atom": 90, "magnetic_order": "none"}, "notes_on_the_results": {"notes": ["The defect is neutral at every Fermi level, with no level found in the gap. No positive state was found to be stable in the gap. No negative state was found to be stable in the gap.", "Counting from the valence-band top, the study from r²SCAN's energies, in the same gap, has no level in the gap.", "At a charge of 0, it has 3 Ga at 2.24 to 2.31 Å, where O had 3 Ga at 1.85 to 1.91 Å, and lies 0.7 Å off the site."], "on_the_method": {"known_error": "This sort of defect wasn't checked systematically, but donors' levels deeper than 0.1 eV were 0.3 eV from measured ones on average, and anion vacancies' 0.5 eV."}}, "run_times": {"this_property": ["Our DFT code, r²SCAN single point (16 atoms, 36 k-points): 6 s on 4 vCPUs (AMD EPYC 9R45).", "Our DFT code, HSE06 single point (16 atoms, 75 k-points): 1.7 min on 16 vCPUs (Intel Xeon).", "Our DFT code, r²SCAN single point with band energies (16 atoms, 80 k-points, bands at 4 k-points): 20 s on 4 vCPUs (Intel Xeon).", "Our DFT code, r²SCAN DFPT permittivity and Born charges with their ground state (16 atoms, 32 k-points): 90 s on 16 vCPUs (AMD EPYC).", "Our DFT code, r²SCAN DFPT Γ-point phonons with their ground state (16 atoms, 32 k-points): 19 min on 16 vCPUs (Intel Xeon).", "pydefect, finite-size charge corrections, 12 runs: 2 to 5 s each on 4 vCPUs (AMD EPYC), summing to 37 s.", "Its runs, timed or not, include those on the perfect crystal, and the semilocal search for the defect's structures."]}}